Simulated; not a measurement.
{"formula": "Fe2GeO4", "space_group": "I4_1/a", "property": "orbital make-up of the electronic states", "method": {"name": "r²SCAN+U (U = 2.5 eV on Fe), with Löwdin's projections of the states", "program": "our DFT code", "known_error": "In our tests on eleven compounds of Cr to Ni, VASP's U, which acts on other orbitals than our DFT code's, gave the d states 1 to 9 points more of the valence edge, in one made the lowest empty state another band's, and moved the d states' centre up by up to 0.4 eV and the anion's p down by up to 0.6 in the five where those were compared, while another choice of orbitals often changes a share by 10 to 60% of itself."}, "notes": ["Our DFT code projects the states on free atoms' orbitals, made orthogonal by Löwdin's method, and our own script averages over energy, so counts and shares are approximate.", "A shell's centre is the mean energy of the middle 80% of its filled states, over all its element's atoms, and its marks are the means around their 10% and 90% points. Its count includes its share of the bonds, so a formally empty shell has one too.", "What a shell has below the lowest energy that is counted, as in the 2s bands of N, O and F, is left out, so its count can be short.", "Energies are from the valence-band top, and states are counted down to −12 eV, or −17 for Ge 4s. A shell may have gaps between its marks, so its centre is a mean and needn't be a level. Weight in a distant band can pull a mark far out, and the centre too.", "The U lowers the filled states of the shell that it acts on and raises the empty ones, so these figures depend on its size.", "The shares of the highest filled and the lowest empty state are means over any states that are degenerate with them. Those within 0.3 eV can differ, since a flatter band nearby can outweigh that state.", "The remaining notes are on the crystal's structure and ground state.", "In our tests on oxides, the gap in r²SCAN with a U missed measured ones by 0.5 eV on average, and was about as often too wide as too narrow.", "r²SCAN+U can choose the wrong magnetic order, or give one to a crystal that really has none.", "With a U, an order of the d orbitals can distort a crystal far more than it really does."], "caution": "Some of these results are doubtful; see the notes after them.", "values": {"filled_shells": {"Fe 3d": {"electrons_per_atom": 6.2, "centre_eV": -3.57, "lower_mark_eV": -6.3, "upper_mark_eV": -0.5}, "Ge 4s": {"electrons_per_atom": 0.6, "centre_eV": -9.16, "lower_mark_eV": -9.6, "upper_mark_eV": -5.6}, "Ge 4p": {"electrons_per_atom": 1.0, "centre_eV": -6.16, "lower_mark_eV": -7.4, "upper_mark_eV": -3.1}, "O 2p": {"electrons_per_atom": 5.2, "centre_eV": -4.58, "lower_mark_eV": -7.5, "upper_mark_eV": -2.0}}, "shares_within_0.3_eV_of_the_valence_band_top_percent": {"Fe 3d": 92, "O 2p": 7, "the rest": 1}, "shares_within_0.3_eV_of_the_conduction_band_bottom_percent": {"Ge 4s": 19, "O 2p": 9, "Fe 3d": 7, "the rest": 64}, "shares_of_the_highest_filled_state_percent": {"Fe 3d": 93, "O 2p": 6, "the rest": 1}, "shares_of_the_lowest_empty_state_percent": {"Ge 4s": 18, "Fe 3d": 8, "O 2p": 6, "the rest": 68}}, "structure": {"origin_choice": 2, "cell": {"a": 5.952, "c": 8.469}, "sites": [["Fe", "8c", 0, 0, 0], ["Ge", "4b", 0, 0.25, 0.625], ["O", "16f", 0.0054, 0.0062, 0.7462]], "relaxed_in": "r²SCAN+U (U = 2.5 eV on Fe)", "starting_structure": "a measured one from the Crystallography Open Database"}, "ground_state": {"method": "r²SCAN+U", "program": "our DFT code", "energy_above_hull_meV_per_atom": 0, "magnetic_order": "antiferromagnetic"}, "notes_on_the_results": {"notes": ["The rest of the states lies in shells that aren't named, such as most elements' outer s, or in no orbital, as between the atoms. At the conduction-band bottom it is so large that the named shells are a poor description. Most metals' empty p shells aren't projected on, so their neighbours' counts and shares take in part of that weight.", "The remaining notes are on the crystal's structure and ground state.", "The crystal's structure is within 0.1 Å of space group Fd-3m.", "The crystal's relaxation began in space group Fd-3m with 14 atoms in the primitive cell, and didn't keep that symmetry.", "Learned potentials relaxed some other structures of this formula and put them higher, and DFT didn't calculate them, so one may still be lower.", "The lowest calculated mixture of competing phases rests on the fitted energy of Fe, with which that metal's compounds are usually off by 0.1 eV for each of its atoms, and seldom by over 0.3. Alloys and other metal-rich compounds of Fe are left out in r²SCAN+U, and one of them might lower the mixture.", "The electrons with a U may settle in several states, and this is the lowest that a search found in this cell."]}, "run_times": {"this_property": ["Our DFT code, r²SCAN+U single point with density of states (28 atoms, 75 k-points, 700-point k-mesh for the density of states, spin-polarised): 3.6 min on 16 vCPUs (AMD EPYC)."]}}